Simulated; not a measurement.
{"material": "amorphous Al₄₉Si₃₈B₁₃ oxide", "family": "silicate glasses and oxynitrides", "design": {"base": "Al", "second": "Si", "second_percent": 38, "third": "B", "third_percent": 13, "fourth": null, "fourth_percent": 0, "nitrogen": 0}, "nominal_atomic_percent": {"Al": 18.22, "B": 4.83, "O": 62.83, "Si": 14.13}, "method": "One cell of this glass, which learned potentials quenched from the melt and DFT then relaxed. One cell's values scatter about the glass's. Springs kept the hot anions from pairing. So fast a quench leaves more disorder than a real glass has, and the composition may really crystallise or unmix. VASP then calculated the cells in r²SCAN+rVV10 at one k-point, without spin. A cell counts as relaxed if no force is over 0.15 eV/Å. A learned potential proposes how the ions follow a strain or a field, and directions in which it slides are pinned. That can leave one cell's modulus a fifth too high. The moduli are Voigt's averages, an upper bound. Neighbours are counted within 1.32 times the cation's usual distance to its three nearest anions, and their means are over the cations. The mean bond length averages each kind of bond's median. The formation energy is from the elements' crystals and molecules, whose runs had their own cutoff and k-meshes, with no correction. The electrons' responses are plain r²SCAN's. The spectrum is of independent electrons on a finer mesh, with the empty bands raised by HSE06's shift. Tauc's line is fitted where α is 30,000 to 200,000 per cm, and no gap is given where it ends well below the cells' lowest transitions. The index is at 633 nm, from ε∞ in a finite field, with that spectrum's dispersion.", "check_against_measurements": {"summary": "Against measurements on dense films and bulk glasses of oxides and oxynitrides, this method's mean error, and its root-mean-square error in a change, were: density 1% low and 5% (45 cases); Young's modulus 18% low and 21% (29 cases); index 1% high and 3% (34 cases); dielectric constant κ 3% low and 37% (76 cases); Tauc gap 13% low and 23% (31 cases, and 1 with no value). Over amorphous materials of all sorts, they were 1% high and 2% for 50 bond lengths, and 1% high and 13% for 53 coordination numbers. No formation energy or thermal conductivity was compared.", "properties": {"density": {"bar": "met", "least_change_taken_as_resolved": "12%"}, "Young's modulus": {"bar": "missed, with an error in a change of 21% (23% among films), against a bar of 11% and 64% for predicting no change", "least_change_taken_as_resolved": "26%"}, "refractive index": {"bar": "missed, with an error in a change of 4.1% among films, against a bar of 3.5% and 19% for predicting no change", "least_change_taken_as_resolved": "7%"}, "dielectric constant κ": {"bar": "missed, with an error in a change of 37% (45% among films), against a bar of 15% and 90% for predicting no change", "least_change_taken_as_resolved": "57%"}, "Tauc gap": {"bar": "missed, with an error in a change of 23%, against a bar of 9% and 39% for predicting no change", "least_change_taken_as_resolved": "26%"}, "mean bond length": {"bar": "missed, with an error in a change of 2.7% among films, against a bar of 2% and 22% for predicting no change", "least_change_taken_as_resolved": "4%"}, "mean coordination number": {"bar": "missed, with an error in a change of 13% (15% among films), against a bar of 10% and 69% for predicting no change", "least_change_taken_as_resolved": "17%"}}}, "atoms_in_the_cell": {"Al": 17, "B": 5, "O": 61, "Si": 14}, "density_g_per_cm3": 2.636, "youngs_modulus_gpa": 80.953, "mean_coordination": 3.972, "mean_bond_length_angstrom": 1.672, "formation_energy_ev_per_atom": -2.977, "bulk_modulus_gpa": 60.549, "shear_modulus_gpa": 31.692, "failures": [], "structure_from_the_learned_potential": {"cubic_cell_side_angstrom": 10.601, "positions_angstrom": {"Al": [[0.592, 7.601, 4.845], [8.773, 6.107, 4.376], [8.837, 2.821, 4.177], [6.313, 10.501, 7.314], [5.244, 2.335, 6.429], [0.839, 8.673, 10.03], [8.052, 1.802, 1.584], [0.083, 3.5, 8.217], [1.716, 5.323, 9.324], [1.796, 9.258, 2.33], [4.878, 6.32, 8.869], [6.862, 0.472, 4.185], [7.561, 7.286, 7.174], [6.169, 5.368, 5.929], [8.487, 4.925, 1.959], [7.836, 2.951, 7.166], [6.657, 4.443, 0.243]], "B": [[5.776, 2.343, 8.897], [6.012, 8.739, 9.825], [2.078, 0.837, 6.039], [2.514, 7.295, 8.188], [2.788, 0.143, 0.26]], "O": [[9.6, 1.098, 1.282], [7.496, 9.069, 6.846], [8.867, 6.791, 8.178], [10.557, 4.973, 9.39], [1.758, 1.671, 5.03], [7.979, 3.477, 1.098], [4.124, 5.526, 2.195], [10.417, 8.176, 0.749], [3.19, 6.053, 8.289], [5.014, 5.258, 10.298], [6.164, 3.068, 9.88], [4.596, 10.327, 7.149], [6.27, 1.026, 5.786], [3.403, 2.559, 3.213], [8.702, 10.528, 9.438], [1.993, 3.421, 8.921], [0.911, 0.043, 2.779], [5.506, 5.257, 4.371], [1.423, 7.263, 9.036], [7.651, 6.353, 5.675], [0.769, 4.499, 6.941], [7.86, 5.502, 10.138], [5.588, 10.139, 3.526], [1.936, 4.324, 4.571], [7.017, 8.728, 0.164], [2.124, 9.523, 0.461], [3.769, 3.281, 0.777], [3.891, 3.003, 5.7], [9.478, 0.109, 6.952], [1.841, 6.757, 5.776], [10.006, 5.704, 1.58], [10.304, 1.876, 8.603], [1.408, 2.251, 1.442], [7.557, 1.851, 3.308], [5.065, 7.889, 9.538], [3.029, 8.365, 7.615], [8.456, 4.522, 3.69], [4.482, 2.297, 8.269], [9.936, 8.43, 5.69], [10.431, 5.918, 4.846], [2.335, 10.108, 5.791], [4.418, 8.489, 5.289], [0.492, 9.87, 8.872], [8.846, 7.299, 3.087], [6.675, 5.429, 1.875], [2.214, 1.361, 7.296], [3.314, 8.842, 2.955], [8.819, 2.634, 5.856], [6.325, 3.756, 6.627], [6.202, 9.993, 9.124], [8.296, 10.188, 4.59], [8.795, 4.044, 8.129], [0.783, 7.847, 3.053], [3.456, 0.672, 1.33], [10.303, 2.423, 3.391], [2.756, 0.857, 9.704], [5.604, 7.545, 3.121], [5.977, 6.364, 7.472], [2.395, 5.518, 0.278], [6.728, 1.678, 8.059], [6.958, 0.765, 0.738]], "Si": [[10.116, 7.247, 2.044], [0.231, 1.412, 2.263], [8.995, 5.432, 9.024], [3.614, 9.299, 6.431], [5.5, 5.955, 2.928], [2.808, 2.04, 8.613], [4.727, 8.803, 3.678], [8.901, 9.622, 5.922], [3.758, 4.909, 0.769], [9.97, 0.321, 8.494], [2.72, 2.92, 4.622], [7.42, 10.278, 10.316], [2.992, 2.201, 1.71], [1.158, 5.277, 5.612]]}}, "structure_relaxed_by_dft": {"cubic_cell_side_angstrom": 10.584, "positions_angstrom": {"Al": [[0.604, 7.605, 4.843], [8.756, 6.106, 4.372], [8.815, 2.826, 4.165], [6.298, 10.494, 7.302], [5.22, 2.355, 6.408], [0.847, 8.656, 10.007], [8.035, 1.794, 1.571], [0.088, 3.496, 8.206], [1.72, 5.306, 9.318], [1.792, 9.232, 2.316], [4.871, 6.314, 8.868], [6.842, 0.492, 4.179], [7.56, 7.293, 7.167], [6.165, 5.368, 5.943], [8.482, 4.915, 1.947], [7.832, 2.936, 7.161], [6.645, 4.434, 0.243]], "B": [[5.784, 2.33, 8.884], [5.978, 8.718, 9.829], [2.06, 0.828, 6.025], [2.51, 7.276, 8.172], [2.802, 0.13, 0.252]], "O": [[9.575, 1.07, 1.263], [7.482, 9.07, 6.827], [8.867, 6.801, 8.17], [10.545, 4.964, 9.376], [1.734, 1.67, 5.019], [7.979, 3.467, 1.088], [4.117, 5.501, 2.214], [10.405, 8.175, 0.747], [3.189, 6.031, 8.283], [5.007, 5.254, 10.295], [6.137, 3.062, 9.873], [4.585, 10.306, 7.133], [6.241, 1.045, 5.777], [3.395, 2.543, 3.209], [8.694, 10.476, 9.421], [1.997, 3.412, 8.911], [0.909, 0.034, 2.767], [5.509, 5.247, 4.383], [1.415, 7.243, 9.019], [7.646, 6.349, 5.679], [0.782, 4.486, 6.927], [7.847, 5.497, 10.123], [5.578, 10.127, 3.528], [1.908, 4.32, 4.533], [7.002, 8.702, 0.173], [2.13, 9.494, 0.456], [3.759, 3.276, 0.774], [3.858, 3.019, 5.698], [9.47, 0.123, 6.945], [1.856, 6.748, 5.759], [10.0, 5.697, 1.575], [10.276, 1.88, 8.608], [1.403, 2.236, 1.428], [7.531, 1.865, 3.294], [5.017, 7.877, 9.555], [3.024, 8.346, 7.6], [8.452, 4.521, 3.683], [4.49, 2.281, 8.237], [9.923, 8.431, 5.677], [10.409, 5.928, 4.853], [2.316, 10.078, 5.774], [4.405, 8.462, 5.275], [0.51, 9.86, 8.856], [8.827, 7.292, 3.078], [6.668, 5.405, 1.88], [2.207, 1.355, 7.279], [3.31, 8.824, 2.938], [8.806, 2.625, 5.841], [6.321, 3.754, 6.634], [6.184, 9.972, 9.109], [8.284, 10.202, 4.58], [8.786, 4.051, 8.101], [0.784, 7.835, 3.051], [3.464, 0.668, 1.324], [10.266, 2.417, 3.361], [2.771, 0.842, 9.68], [5.604, 7.532, 3.11], [5.979, 6.371, 7.479], [2.387, 5.522, 0.292], [6.751, 1.666, 8.062], [6.936, 0.762, 0.729]], "Si": [[10.102, 7.242, 2.04], [0.223, 1.397, 2.246], [8.986, 5.431, 9.01], [3.602, 9.279, 6.417], [5.5, 5.937, 2.934], [2.815, 2.029, 8.593], [4.722, 8.785, 3.668], [8.889, 9.626, 5.91], [3.749, 4.905, 0.779], [9.959, 0.321, 8.489], [2.697, 2.918, 4.61], [7.405, 10.25, 10.297], [2.989, 2.191, 1.703], [1.156, 5.271, 5.596]]}}, "run_times": ["melt and quench on the learned potential PET-MAD-S 1.6 (with VASP's single points, to correct its pressure), 6 runs (97 to 102 atoms): 4,833 to 13,224 s each on 4 vCPUs (AMD EPYC).", "r²SCAN+rVV10 relaxation in VASP, 6 runs (97 to 102 atoms): 155 to 646 s each on 16 vCPUs (AMD EPYC, Intel Xeon).", "r²SCAN response to a field in VASP, 4 runs (97 to 102 atoms): 628 to 1,038 s each on 16 vCPUs (AMD EPYC, Intel Xeon).", "r²SCAN+rVV10 force constants in VASP, 4 runs (97 to 102 atoms): 348 to 468 s each on 16 vCPUs (AMD EPYC, Intel Xeon).", "r²SCAN+rVV10 elastic constants in VASP, 6 runs (97 to 102 atoms): 495 to 931 s each on 16 vCPUs (AMD EPYC, Intel Xeon).", "HSE06 levels in VASP, 4 runs (97 to 102 atoms): 88 to 192 s each on 16 vCPUs (AMD EPYC, Intel Xeon).", "r²SCAN optical spectrum in VASP, 4 runs (97 to 102 atoms): 390 to 813 s each on 16 vCPUs (AMD EPYC).", "r²SCAN response to a field in VASP (again, by damped steps, as the Born charges had missed their sum rule) (102 atoms): 2,308 s on 16 vCPUs (AMD EPYC)."]}